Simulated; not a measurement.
{"formula": "CsRbZrF6", "space_group": "P-31c", "property": "relaxed structure and formation energy", "method": {"name": "r²SCAN", "program": "dft", "known_error": "On oxides and halides in our tests, it missed measured formation enthalpies by 0.07 eV per atom and volumes by 1% on average. Its competing phases and elements may have used any of our builds. Put on one zero, their energies agreed within 0.13 meV per atom in nine of ten, but about one magnetic run in fifty ended in another state."}, "notes": ["A learned potential took the relaxation's first steps, and DFT finished it. No distortion of lower symmetry was looked for, except any that an order of spins or orbitals brings, so the crystal may be unstable against one.", "The hull is built from a list of measured and predicted phases of these elements, in the same method. Most of those were relaxed by a learned potential and then loosely by DFT, which in a few left the potential's cell as it was.", "In our tests the cohesive energies of 22 transition metals missed by 0.4 eV per atom on average, and a compound carries its elements' errors in proportion.", "The formation energy is relative to bcc Cs, bcc Rb, ω-Zr (lower in r²SCAN than its usual form) and F₂ molecules.", "Our list of phases has no other structure of this formula, so none was compared.", "The gap of a halide in r²SCAN is typically 25 to 35% too narrow, by our tests."], "values": {"formation_energy_eV_per_atom": -3.644, "energy_above_hull_meV_per_atom": 43, "cohesive_energy_eV_per_atom": 5.02, "band_gap_eV": 7.53, "gap_is_direct": true, "least_direct_gap_eV": 7.53, "density_g_per_cm3": 3.37, "volume_Å3_per_atom": 23.18, "magnetic_order": "none", "dimensions_of_bonding": 3, "is_polar": false, "nearest_neighbours_Å": {"Zr–F": 2.02, "Rb–F": 2.81, "Cs–F": 3.02}, "neighbours": {"Cs": "6 F at 3.02 Å [CsF₆ octahedron, angles 83 to 97°]", "Rb": "6 F at 2.81 Å", "Zr": "6 F at 2.02 Å [ZrF₆ octahedron]", "F": "1 Zr at 2.02 Å, 1 Rb at 2.81 Å and 1 Cs at 3.02 Å"}, "shortest_distances_of_other_pairs_Å": {"Rb–Zr": 3.91}, "lowest_mixture_of_other_formulas": [{"formula": "Cs2ZrF6", "space_group": "P-3m1", "share_of_atoms": 0.5, "formation_energy_eV_per_atom": -3.694, "structure_is_from": "the Materials Project"}, {"formula": "Rb2ZrF6", "space_group": "C2/c", "share_of_atoms": 0.5, "formation_energy_eV_per_atom": -3.681, "structure_is_by_analogy": true}], "energy_above_that_mixture_meV_per_atom": 43}, "structure": {"cell": {"a": 6.77, "c": 10.513}, "sites": [["Cs", "2b", 0, 0, 0], ["Rb", "2c", "1/3", "2/3", 0.25], ["Zr", "2d", "2/3", "1/3", 0.25], ["F", "12i", 0.0837, 0.4211, 0.6431]], "relaxed_in": "r²SCAN", "before_relaxation": {"source": "a calculated one from the Alexandria database", "space_group": "P-31c", "cell": {"a": 6.913, "c": 10.077}, "sites": [["Cs", "2b", 0, 0, 0], ["Rb", "2c", "1/3", "2/3", 0.25], ["Zr", "2d", "2/3", "1/3", 0.25], ["F", "12i", 0.0847, 0.4215, 0.6377]]}}, "notes_on_the_results": {"notes": ["The Rb₂ZrF₆ in the mixture lies 5 meV per atom below a measured form, which is in space group P-3m1 (COD 1534286).", "No moments survive from a start with parallel spins.", "The band gap is direct, at Γ."]}, "run_times": {"relaxation_and_ground_state": ["The learned potential PET-MAD, first guess at the structure, which DFT may not use (18 atoms): 9 s on 4 vCPUs (AMD EPYC).", "r²SCAN single point, 2 runs (18 atoms): 26 s (24 k-points, spin-polarised) and 30 s (144 k-points) on 4 vCPUs (Intel Xeon).", "r²SCAN relaxation (18 atoms, 24 k-points, 6 steps): 30 s on 4 vCPUs (Intel Xeon).", "r²SCAN single point with band energies, 2 runs (18 atoms, 24 k-points): 17 s (bands at 9 k-points) and 29 s (bands at 24 k-points) on 4 vCPUs (Intel Xeon).", "Together these used 9.4 vCPU-minutes."]}}